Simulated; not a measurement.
{"formula": "TiNb6V", "space_group": "Cmmm", "property": "electric field gradients and quadrupole couplings", "method": {"name": "r²SCAN", "program": "dft", "known_error": "In our tests on 74 crystals, none a known magnet or with a U, 83 quadrupole couplings lay typically 10% from the measured ones, but small ones can be far off, and in four salts with nearly degenerate d orbitals Fe's Mössbauer splittings were mostly 1.6 to 3 times too large."}, "notes": ["The gradients are for atoms at rest. Vzz is the tensor's principal value of largest size. A coupling is the size of eQVzz/h, for the isotope's tabulated quadrupole moment Q (Stone, IAEA, INDC(NDS)-0833, 2021). A site's number counts its element's sites in the structure's order.", "The gradients are those of the magnetic state, whose order, uneven filling of the orbitals or slight distortion can give a site a gradient or an asymmetry that the structure's symmetry forbids. Where it makes a site's atoms differ, the largest is given. An NQR line leaves out the hyperfine field of that order, which would split it.", "The remaining notes are on the crystal's structure and ground state.", "r²SCAN can give a metal moments that are too large, or that the real one lacks, and can choose the wrong order."], "caution": "Some of these results are doubtful; see the notes after them.", "structure": {"cell": {"a": 6.576, "b": 9.335, "c": 4.567}, "sites": [["Ti", "2a", 0, 0, 0], ["Nb", "4e", 0.25, 0.25, 0], ["Nb", "4h", 0.2589, 0, 0.5], ["Nb", "4j", 0, 0.2472, 0.5], ["V", "2b", 0.5, 0, 0]], "relaxed_in": "r²SCAN", "starting_structure": "a calculated one from the Alexandria database"}, "values": {"sites": {"Ti": {"Vzz_1e21_V_per_m2": 0.62, "asymmetry": 0.53, "isotope": "49Ti", "quadrupole_coupling_size_MHz": 3.73, "highest_NQR_line_MHz": 0.775}, "Nb1": {"Vzz_1e21_V_per_m2": 1.69, "asymmetry": 0.09, "Vzz_axis": "towards a neighbouring Ti", "isotope": "93Nb", "quadrupole_coupling_size_MHz": 13.1, "highest_NQR_line_MHz": 2.18}, "Nb2": {"Vzz_1e21_V_per_m2": 3.61, "asymmetry": 0.75, "Vzz_axis": "along c", "isotope": "93Nb", "quadrupole_coupling_size_MHz": 27.9, "highest_NQR_line_MHz": 4.44}, "Nb3": {"Vzz_1e21_V_per_m2": 2.11, "asymmetry": 0.65, "Vzz_axis": "along c", "isotope": "93Nb", "quadrupole_coupling_size_MHz": 16.3, "highest_NQR_line_MHz": 2.63}, "V": {"Vzz_1e21_V_per_m2": 1.07, "asymmetry": 0.09, "isotope": "51V", "quadrupole_coupling_size_MHz": 1.34, "highest_NQR_line_MHz": 0.288}}}, "ground_state": {"method": "r²SCAN", "program": "dft", "energy_above_hull_meV_per_atom": 43, "magnetic_order": "ferrimagnetic"}, "notes_on_the_results": {"notes": ["By Löwdin's projections, Nb1's d orbitals hold 4.40 electrons, and dxy + dx²−y² − (dxz + dyz)/2 − dz² is 0.00, with z along the axis of Vzz; Nb2's d orbitals hold 4.42 electrons, and dxy + dx²−y² − (dxz + dyz)/2 − dz² is +0.03, with z along the axis of Vzz; Nb3's d orbitals hold 4.44 electrons, and dxy + dx²−y² − (dxz + dyz)/2 − dz² is −0.03, with z along the axis of Vzz. These counts move charge from anions to cations, so they compare only between sites with like neighbours, and to about 0.03 electron. A positive imbalance makes Vzz more positive, but uneven p orbitals, which aren't counted, often outweigh it.", "At Ti and V, a coarser mesh of k-points may change the gradient by up to a quarter, or by 0.04 × 10²¹ V/m² where it is small."]}, "run_times": {"this_property": ["r²SCAN single point with electric field gradients, 2 runs (8 atoms, spin-polarised): 55 s (1,408 k-points) and 92 s (2,808 k-points) on 16 vCPUs (AMD EPYC).", "r²SCAN single point (8 atoms, 648 k-points, spin-polarised): 33 s on 16 vCPUs (AMD EPYC).", "Together these used 48 vCPU-minutes."]}}